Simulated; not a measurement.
{"formula": "BaGa2GeSe6", "space_group": "C2/c", "property": "refractive index and optical absorption", "method": {"name": "r²SCAN+rVV10 by independent particles, moved to HSE06's gap, without excitons, local fields, phonons or spin–orbit coupling", "program": "dft", "known_error": "In our tests on 54 crystals with direct gaps over 1.2 eV, it missed the refractive index measured below the gap by 3% on average, while Abbe numbers were about a quarter too high, and absorption near the edge was often only half the measured."}, "notes": ["The onsets share the error of HSE06's gap. In our tests on 150 semiconductors to which it gave 1 to 4 eV, HSE06 missed the measured gap by 0.3 eV on average, and was up to about 1 eV too narrow in ionic ones.", "Coordinates of k are in the reciprocal axes of the conventional cell.", "The remaining notes are on the crystal's structure and ground state.", "The gap in r²SCAN+rVV10 is typically 20 to 30% too narrow, by our tests."], "structure": {"cell": {"a": 12.826, "b": 14.034, "c": 7.192, "beta": 114.23}, "sites": [["Ba", "4e", 0, 0.1571, 0.25], ["Ga", "8f", 0.2408, 0.0817, 0.8518], ["Ge", "4e", 0, 0.699, 0.25], ["Se", "8f", 0.0632, 0.3846, 0.0635], ["Se", "8f", 0.1539, 0.0281, 0.0666], ["Se", "8f", 0.1595, 0.2355, 0.7079]], "relaxed_in": "r²SCAN+rVV10", "starting_structure": "a calculated one from the Alexandria database"}, "values": {"refractive_index_at_long_wavelengths": 2.45, "electronic_permittivity": 5.99, "refractive_index_at_589_nm": 2.66, "refractive_index_at_589_nm_by_polarisation": {"along b": 2.59, "at 10° from c": 2.63, "at 14° from a": 2.77}, "birefringence_at_long_wavelengths": 0.151, "birefringence_at_589_nm": 0.182, "abbe_number": null, "onset_of_direct_absorption_at_1_per_μm_eV": 2.47, "onset_above_band_gap_eV": 0.19, "onset_of_direct_absorption_at_10_per_μm_eV": 2.96, "direct_absorption_at_589_nm_per_μm": 0, "efficiency_of_an_ideal_solar_cell_0.5_μm_thick_by_direct_absorption_percent": 12.1}, "ground_state": {"method": "r²SCAN+rVV10", "program": "dft", "energy_above_hull_meV_per_atom": 98, "magnetic_order": "none"}, "notes_on_the_results": {"notes": ["Every transition is moved up by 0.59 eV, which makes the least direct gap 2.28 eV, as in HSE06. That is also its band gap.", "The transition across r²SCAN+rVV10's least direct gap, at the zone-boundary point k = (0, 1, 0), is forbidden or nearly so: its Kane energy 2|p|²/m is under 0.01 eV. The first transition at that point whose mean Kane energy is 1 eV or more lies 1.61 eV higher.", "Some polarisation reaches 1 per μm at 2.44 eV, and at 2.80 eV all of them do, a spread of 0.36 eV. The first polarisation lies along b and the last at 5° from c, 90° apart.", "Up to 9 eV, the mean ε₂, smoothed by 0.1 eV, has a peak of 8.4 at 6.6 eV.", "The mean index rises by 0.2705 from 656 to 486 nm, for an Abbe number of 6.2, which doesn't count, since the crystal absorbs at or near those wavelengths.", "Sunlight (AM1.5G) offers 9.3 mA/cm² above the band gap of 2.28 eV, of which a film 500 nm thick on a mirror, with no reflection at its front, absorbs 6.7. With only the radiative loss of a perfect absorber with that gap, a film's efficiency would be 12.1%.", "The remaining notes are on the crystal's structure and ground state.", "The crystal lies 98 meV per atom above another structure of this formula, one from the Materials Project in space group P1."]}, "run_times": {"this_property": ["HSE06 single point with band energies (20 atoms, 18 k-points, bands at 4 k-points): 35 s on 32 vCPUs (Intel Xeon).", "r²SCAN+rVV10 single point with independent-particle optics (20 atoms, 36 k-points, 260 bands, k·p interpolation between the k-points): 1.7 min on 16 vCPUs (Intel Xeon).", "r²SCAN+rVV10 single point with independent-particle optics (20 atoms, 36 k-points, 1 k-point for the optics, 48 empty bands): 37 s on 16 vCPUs (Intel Xeon).", "Together these used 55 vCPU-minutes."]}}